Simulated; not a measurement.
{"formula": "Ag4ScF7", "space_group": "C2/m", "property": "band gap under pressure", "method": {"name": "r²SCAN, from cells of slightly less and more volume with the shape and atoms relaxed, at 0 K", "program": "dft", "known_error": "In our tests of r²SCAN on nine mostly stiff crystals without moments, the gap's dE/d ln V was on average 1.0 eV from the measured one and its dE/dP 7 meV per GPa, though a soft crystal's error per GPa can be many times that."}, "notes": ["The remaining notes are on the crystal's structure and ground state.", "r²SCAN puts Cu's and Ag's filled d levels too high, so such a compound's gap is typically 1 to 2 eV too narrow, and can close."], "caution": "Some of these results are doubtful; see the notes after them.", "values": {"gap_slope_with_pressure_meV_per_GPa": null, "gap_slope_with_log_volume_eV": null, "least_direct_gap_slope_with_log_volume_eV": 1.31, "hydrostatic_bulk_modulus_GPa": 40.4}, "structure": {"cell": {"a": 16.534, "b": 4.028, "c": 5.506, "beta": 103.06}, "sites": [["Ag", "4i", 0.2891, 0, 0.7801], ["Ag", "4i", 0.4099, 0, 0.4625], ["Sc", "2a", 0, 0, 0], ["F", "2b", 0, 0.5, 0], ["F", "4i", 0.0672, 0, 0.7418], ["F", "4i", 0.1047, 0, 0.2695], ["F", "4i", 0.2742, 0, 0.2295]], "relaxed_in": "r²SCAN", "starting_structure": "a calculated one from the Alexandria database"}, "ground_state": {"method": "r²SCAN", "program": "dft", "energy_above_hull_meV_per_atom": 60, "band_gap_eV": 1.31, "magnetic_order": "none"}, "notes_on_the_results": {"notes": ["With 2% less and more volume (steps of 0.02 in ln V), and the shape and atoms relaxed, the pressure changes by +0.77 and −0.85 GPa, which is a bulk modulus of 40.4 GPa. Each 1% of volume changes a by 0.30%, b by −0.03% and c by 0.41%, and the angles too.", "The r²SCAN gap changes by −48 meV when squeezed and by +37 meV when stretched. Those make no single slope. The squeezed side alone gives a dE/d ln V of 2.41 eV and the stretched side 1.87, and neither counts as a result.", "The least direct gap changes by −24 meV when squeezed and by +28 meV when stretched, so its dE/d ln V is 1.31 eV and its dE/dP is −32.4 meV per GPa.", "In this method a strain lowers the structure's energy, so it is mechanically unstable, and these results are for it with its symmetry kept.", "The remaining notes are on the crystal's structure and ground state.", "The crystal's relaxation moved far from the starting structure."]}, "run_times": {"this_property": ["r²SCAN relaxation in a fixed cell, 9 runs (12 atoms, 240 k-points): from 9 s (1 step) to 16 s (3 steps) on 16 vCPUs (AMD EPYC), summing to 2.1 min.", "r²SCAN single point with band energies, 3 runs (12 atoms, bands at 57 k-points): from 12 s to 14 s (both of those: 48 k-points) on 4 vCPUs (AMD EPYC), summing to 40 s.", "Together these used 36 vCPU-minutes."]}}